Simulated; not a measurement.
{"formula": "TiCuGeSi", "space_group": "P4/nmm", "property": "electric field gradients and quadrupole couplings", "method": {"name": "r²SCAN", "program": "dft", "known_error": "In our tests on 74 crystals, 83 quadrupole couplings of various elements lay typically 10% from the measured ones, and within 25% four times in five, though small ones can be far off."}, "notes": ["The gradients are for atoms at rest. Vzz is the tensor's principal value of largest size. A coupling is the size of eQVzz/h, for the isotope's tabulated quadrupole moment Q (Stone, IAEA, INDC(NDS)-0833, 2021)."], "caution": "Some of these results are doubtful; see the notes after them.", "structure": {"origin_choice": 2, "cell": {"a": 3.606, "c": 8.729}, "sites": [["Ti", "2c", 0.25, 0.25, 0.2738], ["Cu", "2a", 0.75, 0.25, 0], ["Ge", "2c", 0.25, 0.25, 0.808], ["Si", "2b", 0.75, 0.25, 0.5]], "relaxed_in": "r²SCAN", "starting_structure": "a calculated one from the Open Quantum Materials Database"}, "values": {"sites": {"Ti": {"Vzz_1e21_V_per_m2": -0.71, "asymmetry": 0.0, "isotope": "49Ti", "quadrupole_coupling_size_MHz": 4.26, "highest_NQR_line_MHz": 0.913}, "Cu": {"Vzz_1e21_V_per_m2": 1.29, "asymmetry": 0.0, "Vzz_axis": "along c", "isotope": "63Cu", "quadrupole_coupling_size_MHz": 6.86, "highest_NQR_line_MHz": 3.43}, "Ge": {"Vzz_1e21_V_per_m2": 10.9, "asymmetry": 0.0, "isotope": "73Ge", "quadrupole_coupling_size_MHz": 51.7, "highest_NQR_line_MHz": 8.62}, "Si": {"Vzz_1e21_V_per_m2": -2.95, "asymmetry": 0.0}}}, "ground_state": {"method": "r²SCAN", "program": "dft", "energy_above_hull_meV_per_atom": 41, "magnetic_order": "none"}, "notes_on_the_results": {"notes": ["By Löwdin's projections, Cu's d orbitals hold 9.71 electrons, and dxy + dx²−y² − (dxz + dyz)/2 − dz² is +0.03, with z along the axis of Vzz. These counts move charge from anions to cations, so they compare only between sites with like neighbours, and to about 0.03 electron. A positive imbalance makes Vzz more positive, but uneven p orbitals, which aren't counted, often outweigh it.", "At Ti, Ge and Si, a coarser mesh of k-points may change the gradient by up to a quarter, or by 0.04 × 10²¹ V/m² where it is small."]}, "run_times": {"this_property": ["r²SCAN single point with electric field gradients (8 atoms, 3,468 k-points): 13 s on 16 vCPUs (AMD EPYC).", "r²SCAN single point with electric field gradients (8 atoms, 1,620 k-points): 21 s on 4 vCPUs (AMD EPYC).", "r²SCAN single point (8 atoms, 768 k-points): 22 s on 4 vCPUs (AMD EPYC).", "Together these used 6.3 vCPU-minutes."]}}